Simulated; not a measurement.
{"formula": "MoPd6Sn", "space_group": "P4/mmm", "property": "relaxed structure and formation energy", "method": {"name": "r²SCAN", "program": "dft", "known_error": "On alloys and other crystals with few anions or none in our tests, it missed measured formation enthalpies by 0.05 eV per atom and volumes by 1.5% on average. Its competing phases and elements may have used any of our builds. Put on one zero, their energies agreed within 0.13 meV per atom in nine of ten, but about one magnetic run in fifty ended in another state."}, "notes": ["A learned potential took the relaxation's first steps, and DFT finished it. No distortion of lower symmetry was looked for, except any that an order of spins or orbitals brings, so the crystal may be unstable against one.", "The values with spin–orbit coupling rest on a further run, with no atom moved and the spins started along c. All the others leave it out.", "The hull is built from a list of measured and predicted phases of these elements, in the same method. Most of those were relaxed by a learned potential and then loosely by DFT, which in a few left the potential's cell as it was.", "In our tests the cohesive energies of 22 transition metals missed by 0.4 eV per atom on average, and a compound carries its elements' errors in proportion.", "The states at the Fermi level are averaged over about 0.1 eV.", "A label such as Pd1 counts that element's sites, in the structure's order.", "The formation energy is relative to bcc Mo, fcc Pd (ferromagnetic in r²SCAN, unlike the real metal; the moments lower that metal by about 10 meV per Pd atom) and grey Sn.", "Our list of phases has no other structure of this formula, so none was compared.", "r²SCAN puts grey tin, the reference for Sn, about 0.1 eV per atom too far below white tin, the metal (against the real difference in Mehl et al., arXiv:2010.07168). So a metal's formation energy can be about 0.1 eV too high for each Sn atom, as our fit to measured intermetallics also finds, with a wide scatter. That changes its energy above the hull only where elemental Sn is a competing phase.", "r²SCAN can give a metal moments that are too large, or that the real one lacks, and can choose the wrong order."], "values": {"formation_energy_eV_per_atom": -0.226, "energy_above_hull_meV_per_atom": 66, "cohesive_energy_eV_per_atom": 4.41, "band_gap_eV": 0.0, "states_at_fermi_level_per_eV_per_atom": 0.55, "unenhanced_sommerfeld_coefficient_mJ_per_K2_per_mol_of_atoms": 1.29, "density_g_per_cm3": 11.41, "volume_Å3_per_atom": 15.52, "magnetic_order": "ferromagnetic", "kind_of_order_is_decided_in_this_method": true, "net_moment_μB_per_formula_unit": 1.73, "formation_energy_with_spin_orbit_eV_per_atom": -0.223, "band_gap_with_spin_orbit_eV": 0.0, "states_at_fermi_level_with_spin_orbit_per_eV_per_atom": 0.56, "dimensions_of_bonding": 3, "is_polar": false, "nearest_neighbours_Å": {"Mo–Pd": 2.75, "Pd–Pd": 2.75, "Pd–Sn": 2.79}, "neighbours": {"Mo": "12 Pd (8 at 2.75 and 4 at 2.79 Å) [cuboctahedron]", "Pd1": "8 Pd at 2.75 Å and 4 Mo at 2.79 Å [cuboctahedron]", "Pd2": "4 Sn at 2.79 Å and 8 Pd at 2.86 Å [cuboctahedron]", "Pd3": "2 Mo at 2.75 Å, 8 Pd (2 at 2.75, 4 at 2.79 and 2 at 2.86 Å) and 2 Sn at 2.86 Å [cuboctahedron]", "Sn": "12 Pd (4 at 2.79 and 8 at 2.86 Å) [cuboctahedron]"}, "shortest_distances_of_other_pairs_Å": {"Mo–Mo": 3.95, "Sn–Sn": 3.95, "Mo–Sn": 3.97}, "lowest_mixture_of_other_formulas": [{"formula": "Pd3Sn", "space_group": "Pm-3m", "share_of_atoms": 0.5, "formation_energy_eV_per_atom": -0.5, "structure_is_from": "the Materials Project"}, {"formula": "MoPd2", "space_group": "Immm", "share_of_atoms": 0.312, "formation_energy_eV_per_atom": -0.079, "structure_is_from": "the Materials Project"}, {"formula": "MoPd8", "space_group": "I4/mmm", "share_of_atoms": 0.188, "formation_energy_eV_per_atom": -0.092, "structure_is_from": "Alexandria"}], "energy_above_that_mixture_meV_per_atom": 66}, "structure": {"cell": {"a": 3.952, "c": 7.948}, "sites": [["Mo", "1a", 0, 0, 0], ["Pd", "1c", 0.5, 0.5, 0], ["Pd", "1d", 0.5, 0.5, 0.5], ["Pd", "4i", 0, 0.5, 0.2406], ["Sn", "1b", 0, 0, 0.5]], "relaxed_in": "r²SCAN", "before_relaxation": {"source": "a calculated one from the Alexandria database", "space_group": "P4/mmm", "cell": {"a": 3.983, "c": 8.025}, "sites": [["Mo", "1a", 0, 0, 0], ["Pd", "1c", 0.5, 0.5, 0], ["Pd", "1d", 0.5, 0.5, 0.5], ["Pd", "4i", 0, 0.5, 0.2385], ["Sn", "1b", 0, 0, 0.5]]}}, "run_times": {"relaxation_and_ground_state": ["The learned potential PET-MAD, first guess at the structure, which DFT may not use (8 atoms): 15 s on 4 vCPUs (AMD EPYC).", "r²SCAN single point, 10 runs: from 8 s (8 atoms, 294 k-points, light settings) to 53 s (8 atoms, 810 k-points, spin-polarised) on 4 vCPUs (Intel Xeon), summing to 4.4 min.", "r²SCAN single point, 6 runs (spin-polarised): from 6 s (16 atoms, 196 k-points, light settings) to 1.7 min (32 atoms, 196 k-points) on 16 vCPUs, summing to 3.0 min.", "r²SCAN relaxation, 3 runs (spin-polarised): from 10 s (8 atoms, 294 k-points, 5 steps) to 17 s (16 atoms, 150 k-points, 4 steps) on 16 vCPUs (AMD EPYC), summing to 41 s.", "r²SCAN single point with band energies (8 atoms, 784 k-points, bands at 178 k-points, spin-polarised): 12 s on 16 vCPUs (AMD EPYC).", "r²SCAN single point with density of states (8 atoms, 144 k-points, 1,152-point k-mesh for the density of states, spin-polarised): 9 s on 16 vCPUs (AMD EPYC).", "r²SCAN+SOC single point with density of states (8 atoms, 144 k-points, 1,152-point k-mesh for the density of states): 21 s on 16 vCPUs (AMD EPYC).", "Together these used 89 vCPU-minutes."]}}